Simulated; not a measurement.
{"formula": "Fe2TiV3(PO4)6", "space_group": "P1", "property": "band gap and magnetic moments under pressure", "method": {"name": "r²SCAN+U (U = 2.5 eV on Fe, 1.4 eV on Ti and 1 eV on V), from cells of slightly less and more volume with the shape and atoms relaxed, at 0 K", "program": "dft", "known_error": "In our tests of r²SCAN on nine mostly stiff crystals without moments, the gap's dE/d ln V was on average 1.0 eV from the measured one and its dE/dP 7 meV per GPa, though a soft crystal's error per GPa can be many times that, and those tests say nothing of a magnet's slopes."}, "notes": ["The remaining notes are on the crystal's structure and ground state.", "In our tests on oxides, the gap in r²SCAN with a U missed measured ones by 0.5 eV on average, and was about as often too wide as too narrow.", "r²SCAN+U can choose the wrong magnetic order, or give one to a crystal that really has none.", "With a U, an order of the d orbitals can distort a crystal far more than it really does."], "caution": "The crystal's structure or ground state is in some doubt; see the notes after the results.", "values": {"gap_slope_with_pressure_meV_per_GPa": null, "gap_slope_with_log_volume_eV": null, "least_direct_gap_slope_with_log_volume_eV": null, "log_moment_slope_with_log_volume": null, "hydrostatic_bulk_modulus_GPa": null}, "structure": {"cell": {"a": 8.423, "b": 8.449, "c": 8.529, "alpha": 60.46, "beta": 60.75, "gamma": 60.87}, "sites": [["Fe", "1a", 0, 0, 0], ["Fe", "1a", 0.4984, 0.5009, 0.4985], ["Ti", "1a", 0.8538, 0.8573, 0.8534], ["V", "1a", 0.1444, 0.144, 0.1429], ["V", "1a", 0.3554, 0.3608, 0.3597], ["V", "1a", 0.6403, 0.6399, 0.6392], ["P", "1a", 0.0406, 0.4558, 0.7513], ["P", "1a", 0.2489, 0.9609, 0.5412], ["P", "1a", 0.4537, 0.7503, 0.041], ["P", "1a", 0.5402, 0.2506, 0.9582], ["P", "1a", 0.7494, 0.0417, 0.4535], ["P", "1a", 0.9575, 0.5421, 0.2484], ["O", "1a", 0.006, 0.3842, 0.1761], ["O", "1a", 0.059, 0.2581, 0.9147], ["O", "1a", 0.0842, 0.9415, 0.7359], ["O", "1a", 0.112, 0.5055, 0.3157], ["O", "1a", 0.1796, 0.0094, 0.3815], ["O", "1a", 0.2373, 0.4485, 0.5937], ["O", "1a", 0.256, 0.9121, 0.0677], ["O", "1a", 0.3116, 0.1169, 0.5096], ["O", "1a", 0.3808, 0.1792, 0.0005], ["O", "1a", 0.4076, 0.7641, 0.5526], ["O", "1a", 0.4462, 0.5876, 0.2354], ["O", "1a", 0.4889, 0.6951, 0.882], ["O", "1a", 0.5011, 0.3086, 0.1166], ["O", "1a", 0.5485, 0.4124, 0.7634], ["O", "1a", 0.5903, 0.2374, 0.4433], ["O", "1a", 0.6148, 0.8195, 0.9963], ["O", "1a", 0.6913, 0.883, 0.4845], ["O", "1a", 0.7388, 0.0897, 0.9339], ["O", "1a", 0.7601, 0.5503, 0.4055], ["O", "1a", 0.8159, 0.9905, 0.6169], ["O", "1a", 0.8842, 0.4915, 0.6875], ["O", "1a", 0.9155, 0.0634, 0.2603], ["O", "1a", 0.9413, 0.7407, 0.0857], ["O", "1a", 0.9901, 0.6162, 0.8214]], "relaxed_in": "r²SCAN+U (U = 2.5 eV on Fe, 1.4 eV on Ti and 1 eV on V)", "starting_structure": "a calculated one from the Materials Project"}, "ground_state": {"method": "r²SCAN+U", "program": "dft", "energy_above_hull_meV_per_atom": 18, "band_gap_eV": 0.32, "magnetic_order": "ferromagnetic", "kind_of_order_is_decided_in_this_method": false}, "notes_on_the_results": {"notes": ["Under pressure the cell's shape doesn't follow smoothly, so the numbers that follow may be far off, and don't count as results. With 1% less and more volume (steps of 0.01 in ln V), and the shape and atoms relaxed, in the same magnetic order, the pressure changes by +1.46 and −1.40 GPa, which is a bulk modulus of 143 GPa. Each 1% of volume changes a by 0.41%, b by 0.32% and c by 0.44%, and the angles too. The r²SCAN+U gap changes by −18 meV when squeezed and by +20 meV when stretched, so dE/d ln V is 1.90 eV and dE/dP is −13.3 meV per GPa. The gap stays direct, so the least direct gap has nearly the same slope. The integral of the spin density's size, which is 0.37 μB per atom, changes by −0.06% when squeezed and by +0.06% when stretched, so d ln m/d ln V is 0.06. The net moment doesn't change.", "The remaining notes are on the crystal's structure and ground state.", "The crystal's relaxation began in space group R3 with 36 atoms in the primitive cell, and didn't keep that symmetry.", "The magnetic order is undecided, since the lowest states are too close to rank with confidence."]}, "run_times": {"this_property": ["r²SCAN+U relaxation in a fixed cell, 11 runs (36 atoms, 5×5×5 k-mesh, spin-polarised): from 3.4 min (1 step) to 27 min (8 steps) on 16 vCPUs (AMD EPYC), summing to 3.2 h.", "r²SCAN+U single point with band energies, 3 runs (36 atoms, 5×5×5 k-mesh, bands at 51 k-points, spin-polarised): 2.5 to 4.1 min each on 16 vCPUs (AMD EPYC), summing to 11 min.", "Together these used 55 vCPU-hours."]}}